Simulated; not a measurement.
{"material": "CoSi₂ on F-terminated diamond(110)", "family": "contacts to diamond", "design": {"semiconductor": "diamond", "face": "(110)", "contact": "CoSi2", "termination": "F"}, "name": "CoSi₂ on F-terminated diamond(110)", "semiconductor": "diamond", "semiconductor_face": "(110)", "contact": "CoSi2", "contact_structure": "fluorite type", "contact_space_group": "Fm-3m", "spin": "none, so any magnetic order is left out", "terminating_element": "F", "segregated_element": null, "method": "Periodic cells of alternating semiconductor and contact, each with two interfaces and its own orientation of the contact, which takes the strain. The learned potential PET-MAD chose each cell's endings and arrangement. Our DFT code then relaxed all but the semiconductor's middle in r²SCAN (PAW, 480 eV). A barrier joins r²SCAN's Fermi level to the bulk's HSE06 band edges through the electrostatic potential in that middle, with spin–orbit coupling in the valence edge. It and the interface energy are means of the cell's two interfaces. The interface energy is against the bulk semiconductor and the strained contact, whose strain energy is the learned potential's, at the chemical potentials given, which are in the middle of any range that is left free, and against the pure element for any added atoms. That with no reservoir has each cell at the potentials that favour it least, of those that the two crystals allow. A relaxation has settled once its forces are under 0.12 eV/Å and the next step promises under 0.03 eV, or once they are under 0.35 eV/Å and two steps have gained under 0.03 eV.", "check_against_measurements": {"summary": "This method failed its comparison with measurements on such contacts. Against published hole barriers of 38 contacts on bare or terminated diamond, it was 0.62 eV off (root mean square), and 0.31 eV too high on average. The difference between two contacts or terminations was 0.66 eV off, which ties with the 0.67 eV of predicting none. Compounds and interface energies are unchecked. That comparison came before terminated faces were made to keep their order, and a rerun of most of those cases was no better. The calculated gap is 5.30 eV, against a measured 5.47 (as quoted by Baumann and Nemanich, Journal of Applied Physics 83, 2072, 1998). So these values are this method's, and aren't known to be a real contact's.", "properties": {}}, "notes": ["the interface energy includes the added atoms' binding, against their own gas or crystal, so it can be negative", "every interface is clean and at 0 K; the search lets the outer 3 to 4 Å of each crystal mix, which for a reactive metal can take up most or all of the contact, as that may be only 11 Å thick", "the search is short and can miss the lowest arrangement, and the barriers have no image lowering or band bending", "the k-mesh is shifted to leave out the zone's centre, so states at a band's very edge aren't sampled; a negative barrier means that the Fermi level lies in the band, and its size is rough", "VASP supplied the band edges' small steps from the k-mesh to the true extrema, and the spin–orbit shift", "each face has one terminating atom for each of its outer atoms, and the search favoured arrangements that keep that layer on it under the contact"], "caution": "Some of these results are doubtful; see the notes after them.", "electron_barrier_eV": 0.41, "hole_barrier_eV": 4.89, "hse06_band_gap_eV": 5.3, "interface_energy_J_per_m2": -1.99, "interface_energy_with_no_reservoir_J_per_m2": -1.71, "values_are": "means over the cells", "cells_without_a_result": 0, "barrier_standard_error_eV": 0.13, "barrier_standard_error_is": "from the 0.23 eV by which such a contact's cells usually scatter", "chemical_potentials_against_the_elements_eV": {"C": 0.0, "Co": -0.62, "Si": -0.31}, "cells": [{"contact_face": "(100)", "contact_strains_percent": [0.5, -5.3], "area_angstrom2": 53.8, "formula": "C156Co20F24Si32", "electron_barrier_eV": 0.37, "hole_barrier_eV": 4.93, "interface_energy_J_per_m2": -1.82, "k_mesh": [4, 4, 1], "largest_force_eV_per_angstrom": 0.435, "relaxation_settled": false, "thickest_mixed_layer_angstrom": 0.0, "contact_atoms": 52, "contact_atoms_over_3.6_angstrom_from_the_semiconductors": 52, "structure_from_the_learned_potential": {"lattice_angstrom": [[0.0, 7.121, 0.0], [-7.553, 0.0, 0.0], [-3.77, 0.012, 32.387]], "species": ["Co", "Co", "Co", "Co", "Si", "Si", "Si", "Si", "Si", "Si", "Si", "Si", "Co", "Co", "Co", "Co", "F", "F", "F", "F", "F", "F", "F", "F", "F", "F", "F", "F", "C", "C", "C", "C", "C", "C", "C", "C", "C", "C", "C", "C", "C", "C", "C", "C", "C", "C", "C", "C", "C", "C", "C", "C", "C", "C", "C", "C", "C", "C", "C", "C", "C", "C", "C", "C", "C", "C", "C", "C", "C", "C", "C", "C", "C", "C", "C", "C", "C", "C", "C", "C", "C", "C", "C", "C", "C", "C", "C", "C", "C", "C", "C", "C", "C", "C", "C", "C", "C", "C", "C", "C", "C", "C", "C", "C", "C", "C", "C", "C", "C", "C", "C", "C", "C", "C", "C", "C", "C", "C", "C", "C", "C", "C", "C", "C", "C", "C", "C", "C", "C", "C", "C", "C", "C", "C", "C", "C", "C", "C", "C", "C", "C", "C", "C", "C", "C", "C", "C", "C", "C", "C", "C", "C", "C", "C", "C", "C", "C", "C", "C", "C", "C", "C", "C", "C", "C", "C", "C", "C", "C", "C", "C", "C", "C", "C", "C", "C", "C", "C", "C", "C", "C", "C", "C", "C", "F", "F", "F", "F", "F", "F", "F", "F", "F", "F", "F", "F", "Co", "Co", "Co", "Co", "Si", "Si", "Si", "Si", "Si", "Si", "Si", "Si", "Co", "Co", "Co", "Co", "Si", "Si", "Si", "Si", "Si", "Si", "Si", "Si", "Co", "Co", "Co", "Co", "Si", "Si", "Si", "Si", "Si", "Si", "Si", "Si"], "cartesian_positions_angstrom": [[-1.894, 0.437, -12.812], [-5.671, 0.437, -12.811], [-1.894, 3.997, -12.812], [-5.671, 3.998, -12.811], [-3.78, 0.439, -11.482], [-3.78, 3.998, -11.482], [-7.557, 0.431, -11.48], [-7.557, 3.993, -11.481], [-1.893, 2.217, -11.386], [-1.893, 5.778, -11.386], [-5.669, 2.218, -11.386], [-5.671, 5.778, -11.387], [-7.56, 2.206, -10.109], [-3.785, 5.787, -10.112], [-3.784, 2.226, -10.109], [-7.561, 5.766, -10.108], [-6.277, 1.306, -8.121], [-1.271, 1.295, -8.115], [-3.786, 4.86, -8.127], [0.005, 3.164, -8.121], [-6.291, 4.857, -8.127], [-1.265, 4.854, -8.12], [-5.034, 3.142, -8.131], [-2.528, 6.715, -8.126], [-3.781, 1.298, -8.122], [-2.533, 3.144, -8.121], [0.019, 6.728, -8.13], [-5.025, 6.718, -8.127], [-6.3, 1.811, -6.848], [-1.262, 1.812, -6.842], [-1.26, 5.375, -6.85], [-5.036, 6.207, -6.851], [-5.041, 2.637, -6.859], [-2.523, 2.635, -6.852], [-2.522, 6.201, -6.85], [-6.293, 5.377, -6.856], [-3.779, 5.377, -6.846], [-0.002, 2.636, -6.839], [0.0, 6.198, -6.85], [-3.781, 1.817, -6.842], [-3.774, 4.437, -5.659], [-2.519, 3.571, -5.661], [-1.261, 0.87, -5.654], [-0.001, 3.579, -5.655], [-5.034, 0.016, -5.654], [-5.039, 3.576, -5.666], [-6.297, 4.44, -5.666], [-6.292, 0.878, -5.658], [-1.265, 4.436, -5.661], [-3.778, 0.873, -5.658], [-7.55, 0.017, -5.662], [-2.522, 0.011, -5.658], [-3.78, 5.344, -4.397], [-2.52, 2.671, -4.396], [-6.298, 5.34, -4.402], [-1.261, 1.781, -4.4], [-1.258, 5.34, -4.402], [-0.002, 2.669, -4.399], [-3.778, 1.78, -4.401], [-7.555, 6.234, -4.4], [-6.294, 1.784, -4.4], [-5.04, 6.231, -4.398], [-2.517, 6.231, -4.399], [-5.034, 2.672, -4.406], [0.0, 0.0, -3.147], [-1.259, 4.451, -3.147], [0.0, 3.561, -3.147], [-1.259, 0.89, -3.147], [-5.036, 0.0, -3.147], [-6.294, 4.451, -3.147], [-5.036, 3.561, -3.147], [-6.294, 0.89, -3.147], [-2.518, 0.0, -3.147], [-3.777, 4.451, -3.147], [-2.518, 3.561, -3.147], [-3.777, 0.89, -3.147], [-6.294, 1.78, -1.888], [0.0, 6.231, -1.888], [-6.294, 5.341, -1.888], [0.0, 2.67, -1.888], [-3.777, 1.78, -1.888], [-5.036, 6.231, -1.888], [-3.777, 5.341, -1.888], [-5.036, 2.67, -1.888], [-1.259, 1.78, -1.888], [-2.518, 6.231, -1.888], [-1.259, 5.341, -1.888], [-2.518, 2.67, -1.888], [-5.036, 3.561, -0.629], [-6.294, 0.89, -0.629], [-5.036, 0.0, -0.629], [-6.294, 4.451, -0.629], [-2.518, 3.561, -0.629], [-3.777, 0.89, -0.629], [-2.518, 0.0, -0.629], [-3.777, 4.451, -0.629], [0.0, 3.561, -0.629], [-1.259, 0.89, -0.629], [0.0, 0.0, -0.629], [-1.259, 4.451, -0.629], [-3.777, 5.341, 0.629], [-5.036, 2.67, 0.629], [-3.777, 1.78, 0.629], [-5.036, 6.231, 0.629], [-1.259, 5.341, 0.629], [-2.518, 2.67, 0.629], [-1.259, 1.78, 0.629], [-2.518, 6.231, 0.629], [-6.294, 5.341, 0.629], [-7.553, 2.67, 0.629], [-6.294, 1.78, 0.629], [-7.553, 6.231, 0.629], [-2.518, 0.0, 1.888], [-3.777, 4.451, 1.888], [-2.518, 3.561, 1.888], [-3.777, 0.89, 1.888], [0.0, 0.0, 1.888], [-1.259, 4.451, 1.888], [0.0, 3.561, 1.888], [-1.259, 0.89, 1.888], [-5.036, 0.0, 1.888], [-6.294, 4.451, 1.888], [-5.036, 3.561, 1.888], [-6.294, 0.89, 1.888], [-1.259, 1.78, 3.147], [-2.518, 6.231, 3.147], [-1.259, 5.341, 3.147], [-2.518, 2.67, 3.147], [-6.294, 1.78, 3.147], [-7.553, 6.231, 3.147], [-6.294, 5.341, 3.147], [-7.553, 2.67, 3.147], [-3.777, 1.78, 3.147], [-5.036, 6.231, 3.147], [-3.777, 5.341, 3.147], [-5.036, 2.67, 3.147], [-3.781, 4.451, 4.405], [-0.0, 0.005, 4.401], [-5.034, 0.007, 4.404], [-7.555, 3.56, 4.403], [-6.296, 4.449, 4.404], [-1.26, 0.89, 4.4], [-2.518, 0.002, 4.402], [-2.522, 3.561, 4.403], [-5.037, 3.56, 4.402], [-1.262, 4.448, 4.398], [-3.772, 0.892, 4.398], [-6.296, 0.891, 4.4], [-2.521, 6.229, 5.659], [-6.298, 1.786, 5.654], [-7.555, 2.675, 5.663], [-6.3, 5.345, 5.658], [-7.556, 6.235, 5.657], [-5.038, 6.23, 5.659], [-2.522, 2.669, 5.662], [-5.036, 2.668, 5.661], [-3.778, 5.34, 5.662], [-1.259, 1.782, 5.659], [-1.259, 5.34, 5.657], [-3.778, 1.777, 5.655], [-1.264, 0.872, 6.923], [-2.524, 0.016, 6.922], [-0.001, 3.58, 6.922], [-5.036, 3.58, 6.919], [-5.037, 0.019, 6.92], [-7.56, 0.016, 6.919], [-6.296, 4.438, 6.92], [-3.777, 4.434, 6.923], [-3.779, 0.876, 6.916], [-6.302, 0.875, 6.918], [-1.262, 4.436, 6.922], [-2.522, 3.574, 6.926], [-7.56, 2.639, 8.098], [-3.78, 1.816, 8.1], [-3.778, 5.377, 8.103], [-6.297, 5.376, 8.113], [-7.556, 6.2, 8.1], [-2.523, 6.201, 8.114], [-6.302, 1.815, 8.111], [-5.04, 2.638, 8.107], [-2.519, 2.638, 8.115], [-5.035, 6.203, 8.11], [-1.261, 1.814, 8.112], [-1.262, 5.375, 8.114], [-7.569, 3.178, 9.37], [-5.041, 3.156, 9.374], [-5.033, 6.709, 9.381], [-3.778, 4.859, 9.386], [-2.512, 6.714, 9.382], [-7.557, 6.738, 9.369], [-3.781, 1.29, 9.38], [-1.259, 1.31, 9.388], [-1.274, 4.876, 9.392], [-6.286, 4.869, 9.386], [-2.52, 3.151, 9.383], [-6.298, 1.313, 9.386], [-3.779, 5.808, 11.357], [-7.556, 2.219, 11.356], [-7.555, 5.78, 11.353], [-3.78, 2.247, 11.357], [-5.664, 5.795, 12.635], [-1.886, 5.795, 12.635], [-1.887, 2.234, 12.635], [-5.664, 2.234, 12.636], [-3.772, 4.017, 12.73], [-3.772, 0.455, 12.73], [-7.549, 4.008, 12.728], [-7.549, 0.446, 12.728], [-5.663, 4.013, 14.056], [-1.885, 4.013, 14.056], [-5.663, 0.454, 14.056], [-1.885, 0.453, 14.056], [-7.549, 4.012, 15.371], [-3.772, 4.013, 15.37], [-7.549, 0.452, 15.371], [-3.772, 0.452, 15.37], [-5.663, 5.794, 15.503], [-1.886, 5.794, 15.503], [-5.663, 2.233, 15.504], [-1.886, 2.233, 15.503], [-3.776, 2.232, 16.816], [-7.552, 2.231, 16.817], [-3.776, 5.792, 16.816], [-7.552, 5.792, 16.817], [-5.662, 2.23, 18.131], [-1.885, 2.23, 18.131], [-5.662, 5.79, 18.131], [-1.886, 5.79, 18.131], [-3.774, 4.011, 18.263], [-7.55, 4.011, 18.264], [-3.774, 0.45, 18.263], [-7.55, 0.451, 18.264]]}, "structure_relaxed_in_r2scan": {"lattice_angstrom": [[0.0, 7.121, 0.0], [-7.553, 0.0, 0.0], [-3.783, 0.036, 33.925]], "species": ["Co", "Co", "Co", "Co", "Si", "Si", "Si", "Si", "Si", "Si", "Si", "Si", "Co", "Co", "Co", "Co", "F", "F", "F", "F", "F", "F", "F", "F", "F", "F", "F", "F", "C", "C", "C", "C", "C", "C", "C", "C", "C", "C", "C", "C", "C", "C", "C", "C", "C", "C", "C", "C", "C", "C", "C", "C", "C", "C", "C", "C", "C", "C", "C", "C", "C", "C", "C", "C", "C", "C", "C", "C", "C", "C", "C", "C", "C", "C", "C", "C", "C", "C", "C", "C", "C", "C", "C", "C", "C", "C", "C", "C", "C", "C", "C", "C", "C", "C", "C", "C", "C", "C", "C", "C", "C", "C", "C", "C", "C", "C", "C", "C", "C", "C", "C", "C", "C", "C", "C", "C", "C", "C", "C", "C", "C", "C", "C", "C", "C", "C", "C", "C", "C", "C", "C", "C", "C", "C", "C", "C", "C", "C", "C", "C", "C", "C", "C", "C", "C", "C", "C", "C", "C", "C", "C", "C", "C", "C", "C", "C", "C", "C", "C", "C", "C", "C", "C", "C", "C", "C", "C", "C", "C", "C", "C", "C", "C", "C", "C", "C", "C", "C", "C", "C", "C", "C", "C", "C", "F", "F", "F", "F", "F", "F", "F", "F", "F", "F", "F", "F", "Co", "Co", "Co", "Co", "Si", "Si", "Si", "Si", "Si", "Si", "Si", "Si", "Co", "Co", "Co", "Co", "Si", "Si", "Si", "Si", "Si", "Si", "Si", "Si", "Co", "Co", "Co", "Co", "Si", "Si", "Si", "Si", "Si", "Si", "Si", "Si"], "cartesian_positions_angstrom": [[-1.887, 0.256, -13.649], [-5.663, 0.255, -13.649], [-1.887, 4.142, -13.65], [-5.663, 4.142, -13.65], [-3.775, 0.366, -12.346], [-3.775, 4.032, -12.349], [-7.552, 0.366, -12.348], [-7.552, 4.03, -12.35], [-1.887, 2.199, -12.203], [-1.887, 5.759, -11.92], [-5.662, 2.198, -12.203], [-5.663, 5.759, -11.919], [-7.551, 2.199, -11.063], [-3.775, 5.758, -10.865], [-3.775, 2.201, -11.061], [-7.552, 5.758, -10.868], [-6.3, 1.295, -8.107], [-1.258, 1.31, -8.108], [-3.775, 4.864, -8.103], [-0.002, 3.165, -8.102], [-6.286, 4.852, -8.107], [-1.256, 4.848, -8.102], [-5.042, 3.15, -8.101], [-2.515, 6.704, -8.107], [-3.778, 1.299, -8.101], [-2.517, 3.152, -8.106], [0.012, 6.709, -8.106], [-5.047, 6.714, -8.104], [-6.294, 1.804, -6.864], [-1.262, 1.812, -6.86], [-1.26, 5.366, -6.858], [-5.041, 6.203, -6.858], [-5.039, 2.642, -6.859], [-2.52, 2.647, -6.863], [-2.516, 6.204, -6.859], [-6.293, 5.359, -6.861], [-3.778, 5.373, -6.856], [0.002, 2.641, -6.858], [0.003, 6.197, -6.859], [-3.777, 1.814, -6.857], [-3.778, 4.438, -5.663], [-2.518, 3.573, -5.663], [-1.26, 0.877, -5.664], [-0.0, 3.572, -5.658], [-5.036, 0.016, -5.662], [-5.037, 3.572, -5.665], [-6.295, 4.436, -5.661], [-6.294, 0.878, -5.666], [-1.259, 4.437, -5.66], [-3.778, 0.878, -5.661], [-7.552, 0.012, -5.664], [-2.52, 0.014, -5.665], [-3.777, 5.341, -4.405], [-2.519, 2.67, -4.404], [-6.294, 5.339, -4.405], [-1.258, 1.78, -4.406], [-1.261, 5.344, -4.404], [-0.002, 2.669, -4.401], [-3.776, 1.779, -4.405], [-7.552, 6.231, -4.406], [-6.297, 1.779, -4.407], [-5.036, 6.232, -4.407], [-2.52, 6.236, -4.407], [-5.035, 2.668, -4.407], [0.0, 0.0, -3.147], [-1.259, 4.451, -3.147], [0.0, 3.561, -3.147], [-1.259, 0.89, -3.147], [-5.036, 0.0, -3.147], [-6.294, 4.451, -3.147], [-5.036, 3.561, -3.147], [-6.294, 0.89, -3.147], [-2.518, 0.0, -3.147], [-3.777, 4.451, -3.147], [-2.518, 3.561, -3.147], [-3.777, 0.89, -3.147], [-6.294, 1.78, -1.888], [0.0, 6.231, -1.888], [-6.294, 5.341, -1.888], [0.0, 2.67, -1.888], [-3.777, 1.78, -1.888], [-5.036, 6.231, -1.888], [-3.777, 5.341, -1.888], [-5.036, 2.67, -1.888], [-1.259, 1.78, -1.888], [-2.518, 6.231, -1.888], [-1.259, 5.341, -1.888], [-2.518, 2.67, -1.888], [-5.036, 3.561, -0.629], [-6.294, 0.89, -0.629], [-5.036, 0.0, -0.629], [-6.294, 4.451, -0.629], [-2.518, 3.561, -0.629], [-3.777, 0.89, -0.629], [-2.518, 0.0, -0.629], [-3.777, 4.451, -0.629], [0.0, 3.561, -0.629], [-1.259, 0.89, -0.629], [0.0, 0.0, -0.629], [-1.259, 4.451, -0.629], [-3.777, 5.341, 0.629], [-5.036, 2.67, 0.629], [-3.777, 1.78, 0.629], [-5.036, 6.231, 0.629], [-1.259, 5.341, 0.629], [-2.518, 2.67, 0.629], [-1.259, 1.78, 0.629], [-2.518, 6.231, 0.629], [-6.294, 5.341, 0.629], [-7.553, 2.67, 0.629], [-6.294, 1.78, 0.629], [-7.553, 6.231, 0.629], [-2.518, 0.0, 1.888], [-3.777, 4.451, 1.888], [-2.518, 3.561, 1.888], [-3.777, 0.89, 1.888], [0.0, 0.0, 1.888], [-1.259, 4.451, 1.888], [0.0, 3.561, 1.888], [-1.259, 0.89, 1.888], [-5.036, 0.0, 1.888], [-6.294, 4.451, 1.888], [-5.036, 3.561, 1.888], [-6.294, 0.89, 1.888], [-1.259, 1.78, 3.147], [-2.518, 6.231, 3.147], [-1.259, 5.341, 3.147], [-2.518, 2.67, 3.147], [-6.294, 1.78, 3.147], [-7.553, 6.231, 3.147], [-6.294, 5.341, 3.147], [-7.553, 2.67, 3.147], [-3.777, 1.78, 3.147], [-5.036, 6.231, 3.147], [-3.777, 5.341, 3.147], [-5.036, 2.67, 3.147], [-3.78, 4.451, 4.405], [0.002, 0.0, 4.406], [-5.034, -0.002, 4.411], [-7.556, 3.562, 4.404], [-6.295, 4.452, 4.407], [-1.259, 0.89, 4.407], [-2.517, -0.002, 4.408], [-2.519, 3.561, 4.406], [-5.038, 3.56, 4.407], [-1.262, 4.452, 4.405], [-3.775, 0.891, 4.407], [-6.292, 0.893, 4.408], [-2.52, 6.23, 5.668], [-6.294, 1.78, 5.668], [-7.554, 2.671, 5.666], [-6.296, 5.338, 5.667], [-7.555, 6.228, 5.667], [-5.038, 6.229, 5.67], [-2.521, 2.674, 5.666], [-5.039, 2.672, 5.665], [-3.778, 5.339, 5.668], [-1.262, 1.78, 5.666], [-1.262, 5.339, 5.664], [-3.781, 1.782, 5.667], [-1.264, 0.876, 6.926], [-2.521, 0.014, 6.925], [-0.001, 3.574, 6.927], [-5.035, 3.574, 6.923], [-5.04, 0.011, 6.929], [-7.56, 0.012, 6.925], [-6.293, 4.438, 6.926], [-3.776, 4.437, 6.928], [-3.781, 0.877, 6.926], [-6.3, 0.876, 6.923], [-1.261, 4.44, 6.924], [-2.517, 3.572, 6.927], [-7.56, 2.64, 8.121], [-3.781, 1.816, 8.121], [-3.774, 5.37, 8.124], [-6.294, 5.365, 8.125], [-7.553, 6.196, 8.123], [-2.518, 6.204, 8.121], [-6.3, 1.809, 8.118], [-5.043, 2.644, 8.119], [-2.52, 2.646, 8.124], [-5.034, 6.197, 8.121], [-1.266, 1.809, 8.117], [-1.261, 5.37, 8.12], [-7.558, 3.148, 9.379], [-5.047, 3.16, 9.365], [-5.021, 6.699, 9.371], [-3.776, 4.853, 9.376], [-2.514, 6.72, 9.366], [-7.543, 6.708, 9.378], [-3.782, 1.303, 9.377], [-1.279, 1.302, 9.366], [-1.258, 4.863, 9.368], [-6.298, 4.85, 9.37], [-2.52, 3.146, 9.374], [-6.306, 1.299, 9.367], [-3.781, 5.794, 12.17], [-7.56, 2.24, 11.977], [-7.559, 5.798, 12.169], [-3.782, 2.233, 11.978], [-5.67, 5.796, 13.314], [-1.893, 5.796, 13.315], [-1.894, 2.236, 13.032], [-5.671, 2.236, 13.029], [-3.782, 3.962, 13.462], [-3.782, 0.506, 13.462], [-7.559, 3.965, 13.462], [-7.559, 0.509, 13.46], [-5.67, 3.856, 14.764], [-1.894, 3.857, 14.765], [-5.67, 0.615, 14.763], [-1.894, 0.614, 14.764], [-7.559, 3.948, 16.108], [-3.782, 3.948, 16.108], [-7.559, 0.523, 16.106], [-3.782, 0.523, 16.107], [-5.67, 5.796, 16.011], [-1.894, 5.796, 16.012], [-5.67, 2.235, 16.373], [-1.894, 2.235, 16.373], [-3.782, 2.235, 17.666], [-7.559, 2.235, 17.666], [-3.782, 5.796, 17.375], [-7.558, 5.797, 17.374], [-5.67, 2.235, 19.031], [-1.894, 2.235, 19.031], [-5.67, 5.796, 18.666], [-1.894, 5.796, 18.666], [-3.782, 4.083, 18.931], [-7.558, 4.083, 18.93], [-3.781, 0.387, 18.932], [-7.558, 0.388, 18.932]]}}, {"contact_face": "(100)", "contact_strains_percent": [0.5, -5.3], "area_angstrom2": 53.8, "formula": "C156Co23F24Si40", "electron_barrier_eV": 0.36, "hole_barrier_eV": 4.93, "interface_energy_J_per_m2": -1.91, "rough_electron_barriers_at_the_semiconductors_upper_and_lower_faces_from_the_field_in_its_middle_eV": [0.31, 0.42], "k_mesh": [6, 4, 1], "largest_force_eV_per_angstrom": 0.171, "relaxation_settled": false, "thickest_mixed_layer_angstrom": 0.0, "contact_atoms": 63, "contact_atoms_over_3.6_angstrom_from_the_semiconductors": 63, "structure_from_the_learned_potential": {"lattice_angstrom": [[5.035, 0.0, 0.0], [0.0, 10.682, 0.0], [-0.043, 1.022, 35.068]], "species": ["Co", "Co", "Co", "Co", "Si", "Si", "Si", "Si", "Si", "Si", "Si", "Si", "Co", "Co", "Co", "F", "F", "F", "F", "F", "F", "F", "F", "F", "F", "F", "F", "C", "C", "C", "C", "C", "C", "C", "C", "C", "C", "C", "C", "C", "C", "C", "C", "C", "C", "C", "C", "C", "C", "C", "C", "C", "C", "C", "C", "C", "C", "C", "C", "C", "C", "C", "C", "C", "C", "C", "C", "C", "C", "C", "C", "C", "C", "C", "C", "C", "C", "C", "C", "C", "C", "C", "C", "C", "C", "C", "C", "C", "C", "C", "C", "C", "C", "C", "C", "C", "C", "C", "C", "C", "C", "C", "C", "C", "C", "C", "C", "C", "C", "C", "C", "C", "C", "C", "C", "C", "C", "C", "C", "C", "C", "C", "C", "C", "C", "C", "C", "C", "C", "C", "C", "C", "C", "C", "C", "C", "C", "C", "C", "C", "C", "C", "C", "C", "C", "C", "C", "C", "C", "C", "C", "C", "C", "C", "C", "C", "C", "C", "C", "C", "C", "C", "C", "C", "C", "C", "C", "C", "C", "C", "C", "C", "C", "C", "C", "C", "C", "C", "C", "C", "C", "C", "C", "F", "F", "F", "F", "F", "F", "F", "F", "F", "F", "F", "F", "Co", "Co", "Co", "Co", "Si", "Si", "Si", "Si", "Si", "Si", "Si", "Si", "Co", "Co", "Co", "Co", "Si", "Si", "Si", "Si", "Si", "Si", "Si", "Si", "Co", "Co", "Co", "Co", "Si", "Si", "Si", "Si", "Si", "Si", "Si", "Si", "Co", "Co", "Co", "Co", "Si", "Si", "Si", "Si", "Si", "Si", "Si", "Si"], "cartesian_positions_angstrom": [[1.298, 2.513, -14.056], [1.3, 7.935, -14.042], [3.815, 10.547, -14.02], [3.819, 5.217, -13.963], [2.551, 3.83, -12.71], [0.046, 6.614, -12.711], [2.552, 6.61, -12.713], [0.049, 3.83, -12.706], [0.035, 1.201, -12.661], [2.562, 1.2, -12.66], [0.038, 9.241, -12.634], [2.56, 9.242, -12.63], [3.816, 2.58, -11.348], [3.817, 7.826, -11.344], [1.296, 10.598, -11.309], [5.016, 6.633, -9.379], [2.519, 10.18, -9.373], [1.259, 8.461, -9.402], [2.509, 3.065, -9.366], [0.015, 3.054, -9.357], [2.539, 6.629, -9.374], [3.773, 1.339, -9.404], [3.776, 4.906, -9.4], [1.26, 1.35, -9.403], [0.014, 10.182, -9.37], [1.258, 4.928, -9.383], [3.778, 8.506, -9.361], [1.256, 4.429, -8.121], [5.033, 7.148, -8.114], [1.26, 7.98, -8.121], [3.773, 4.421, -8.128], [2.519, 7.14, -8.111], [2.512, 3.592, -8.104], [5.034, 3.594, -8.099], [2.515, 0.028, -8.105], [0.006, 0.028, -8.107], [3.778, 0.856, -8.111], [1.26, 0.861, -8.116], [3.774, 7.974, -8.086], [1.261, 5.354, -6.914], [5.038, 6.215, -6.917], [2.516, 9.775, -6.912], [3.772, 1.796, -6.918], [1.257, 8.91, -6.92], [2.515, 2.659, -6.915], [3.777, 5.352, -6.924], [2.521, 6.214, -6.912], [-0.004, 2.657, -6.911], [1.256, 1.796, -6.923], [-0.0, 9.775, -6.918], [3.776, 8.917, -6.909], [5.036, 7.121, -5.658], [2.515, 0.002, -5.659], [1.26, 8.01, -5.658], [3.774, 0.888, -5.66], [1.259, 4.448, -5.66], [3.776, 4.449, -5.66], [3.778, 8.012, -5.652], [2.52, 7.121, -5.656], [-0.006, -0.001, -5.66], [5.036, 3.561, -5.656], [2.514, 3.559, -5.658], [1.252, 0.888, -5.665], [3.776, 5.344, -4.403], [2.517, 2.668, -4.403], [5.035, 6.232, -4.404], [3.777, 1.781, -4.406], [-0.0, 9.788, -4.406], [1.258, 1.778, -4.408], [1.254, 5.338, -4.406], [1.262, 8.904, -4.403], [0.001, 2.669, -4.403], [2.517, 9.794, -4.405], [3.773, 8.906, -4.401], [2.512, 6.227, -4.404], [0.0, 7.121, -3.147], [3.777, 4.451, -3.147], [0.0, 0.0, -3.147], [3.777, 8.011, -3.147], [0.0, 3.561, -3.147], [3.777, 0.89, -3.147], [2.518, 7.121, -3.147], [1.259, 4.451, -3.147], [2.518, 0.0, -3.147], [1.259, 8.011, -3.147], [2.518, 3.561, -3.147], [1.259, 0.89, -3.147], [1.259, 8.902, -1.888], [0.0, 6.231, -1.888], [1.259, 1.78, -1.888], [0.0, 9.792, -1.888], [1.259, 5.341, -1.888], [0.0, 2.67, -1.888], [3.777, 8.902, -1.888], [2.518, 6.231, -1.888], [3.777, 1.78, -1.888], [2.518, 9.792, -1.888], [3.777, 5.341, -1.888], [2.518, 2.67, -1.888], [2.518, 0.0, -0.629], [1.259, 8.011, -0.629], [2.518, 3.561, -0.629], [1.259, 0.89, -0.629], [2.518, 7.121, -0.629], [1.259, 4.451, -0.629], [0.0, 0.0, -0.629], [3.777, 8.011, -0.629], [0.0, 3.561, -0.629], [3.777, 0.89, -0.629], [0.0, 7.121, -0.629], [3.777, 4.451, -0.629], [3.777, 1.78, 0.629], [2.518, 9.792, 0.629], [3.777, 5.341, 0.629], [2.518, 2.67, 0.629], [3.777, 8.902, 0.629], [2.518, 6.231, 0.629], [1.259, 1.78, 0.629], [0.0, 9.792, 0.629], [1.259, 5.341, 0.629], [0.0, 2.67, 0.629], [1.259, 8.902, 0.629], [0.0, 6.231, 0.629], [0.0, 3.561, 1.888], [3.777, 0.89, 1.888], [0.0, 7.121, 1.888], [3.777, 4.451, 1.888], [0.0, 0.0, 1.888], [3.777, 8.011, 1.888], [2.518, 3.561, 1.888], [1.259, 0.89, 1.888], [2.518, 7.121, 1.888], [1.259, 4.451, 1.888], [2.518, 0.0, 1.888], [1.259, 8.011, 1.888], [1.259, 5.341, 3.147], [0.0, 2.67, 3.147], [1.259, 8.902, 3.147], [0.0, 6.231, 3.147], [1.259, 1.78, 3.147], [0.0, 9.792, 3.147], [3.777, 5.341, 3.147], [2.518, 2.67, 3.147], [3.777, 8.902, 3.147], [2.518, 6.231, 3.147], [3.777, 1.78, 3.147], [2.518, 9.792, 3.147], [3.778, 0.889, 4.399], [1.26, 8.012, 4.401], [2.516, 7.123, 4.404], [5.035, 3.567, 4.401], [-0.002, 10.683, 4.399], [3.773, 4.449, 4.404], [0.002, 7.125, 4.401], [3.776, 8.01, 4.409], [2.514, 3.563, 4.403], [1.259, 4.453, 4.408], [2.518, 10.679, 4.407], [1.26, 0.889, 4.409], [2.517, 6.219, 5.662], [3.777, 1.799, 5.655], [2.516, 2.651, 5.663], [1.259, 8.914, 5.663], [2.518, 9.77, 5.661], [5.037, 6.218, 5.66], [1.263, 5.36, 5.664], [3.782, 8.916, 5.672], [3.776, 5.36, 5.665], [5.034, 2.656, 5.66], [1.256, 1.795, 5.671], [0.003, 9.777, 5.655], [3.784, 0.851, 6.832], [1.26, 7.973, 6.84], [2.524, 7.155, 6.85], [0.005, 0.023, 6.852], [1.259, 4.419, 6.849], [1.261, 0.855, 6.859], [3.779, 7.984, 6.868], [0.001, 7.151, 6.854], [2.523, 0.027, 6.848], [3.772, 4.427, 6.856], [2.518, 3.592, 6.857], [5.032, 3.595, 6.856], [1.258, 8.512, 8.105], [3.779, 1.394, 8.106], [5.025, 10.212, 8.133], [1.256, 1.367, 8.127], [3.787, 4.934, 8.133], [3.776, 8.476, 8.141], [0.032, 6.645, 8.135], [2.497, 6.635, 8.125], [1.26, 4.926, 8.131], [2.549, 10.209, 8.129], [0.004, 3.085, 8.139], [2.522, 3.086, 8.136], [1.253, 3.59, 10.094], [3.772, 6.281, 10.131], [3.77, 0.826, 10.156], [1.253, 8.929, 10.2], [2.516, 4.908, 11.43], [-0.002, 4.913, 11.431], [2.515, 2.233, 11.429], [-0.001, 2.228, 11.428], [-0.004, 7.579, 11.493], [2.518, 7.582, 11.493], [2.514, 10.243, 11.522], [-0.0, 10.247, 11.521], [3.775, 3.57, 12.792], [1.258, 6.22, 12.82], [1.258, 0.937, 12.84], [3.776, 8.899, 12.87], [-0.004, 4.899, 14.189], [2.522, 2.259, 14.203], [0.003, 10.262, 14.207], [2.514, 7.558, 14.21], [0.004, 7.556, 14.21], [2.52, 4.897, 14.19], [-0.006, 2.257, 14.204], [2.514, 10.261, 14.207], [1.257, 8.906, 15.563], [3.775, 6.223, 15.572], [1.256, 3.585, 15.575], [3.774, 0.912, 15.571], [2.514, 4.912, 16.948], [-0.003, 2.248, 16.934], [2.52, 10.243, 16.928], [0.001, 7.57, 16.93], [2.515, 7.57, 16.93], [0.001, 4.911, 16.949], [2.517, 2.247, 16.935], [-0.004, 10.242, 16.927], [3.775, 8.896, 18.298], [1.257, 6.249, 18.327], [3.774, 3.579, 18.312], [1.255, 0.898, 18.281], [-0.005, 4.91, 19.679], [2.52, 2.216, 19.654], [-0.006, 10.259, 19.647], [2.522, 7.581, 19.684], [-0.005, 7.582, 19.685], [2.52, 4.91, 19.679], [-0.008, 2.216, 19.655], [2.52, 10.259, 19.646]]}, "structure_relaxed_in_r2scan": {"lattice_angstrom": [[5.035, 0.0, 0.0], [0.0, 10.682, 0.0], [-0.051, 0.983, 36.282]], "species": ["Co", "Co", "Co", "Co", "Si", "Si", "Si", "Si", "Si", "Si", "Si", "Si", "Co", "Co", "Co", "F", "F", "F", "F", "F", "F", "F", "F", "F", "F", "F", "F", "C", "C", "C", "C", "C", "C", "C", "C", "C", "C", "C", "C", "C", "C", "C", "C", "C", "C", "C", "C", "C", "C", "C", "C", "C", "C", "C", "C", "C", "C", "C", "C", "C", "C", "C", "C", "C", "C", "C", "C", "C", "C", "C", "C", "C", "C", "C", "C", "C", "C", "C", "C", "C", "C", "C", "C", "C", "C", "C", "C", "C", "C", "C", "C", "C", "C", "C", "C", "C", "C", "C", "C", "C", "C", "C", "C", "C", "C", "C", "C", "C", "C", "C", "C", "C", "C", "C", "C", "C", "C", "C", "C", "C", "C", "C", "C", "C", "C", "C", "C", "C", "C", "C", "C", "C", "C", "C", "C", "C", "C", "C", "C", "C", "C", "C", "C", "C", "C", "C", "C", "C", "C", "C", "C", "C", "C", "C", "C", "C", "C", "C", "C", "C", "C", "C", "C", "C", "C", "C", "C", "C", "C", "C", "C", "C", "C", "C", "C", "C", "C", "C", "C", "C", "C", "C", "C", "F", "F", "F", "F", "F", "F", "F", "F", "F", "F", "F", "F", "Co", "Co", "Co", "Co", "Si", "Si", "Si", "Si", "Si", "Si", "Si", "Si", "Co", "Co", "Co", "Co", "Si", "Si", "Si", "Si", "Si", "Si", "Si", "Si", "Co", "Co", "Co", "Co", "Si", "Si", "Si", "Si", "Si", "Si", "Si", "Si", "Co", "Co", "Co", "Co", "Si", "Si", "Si", "Si", "Si", "Si", "Si", "Si"], "cartesian_positions_angstrom": [[1.305, 2.587, -14.69], [1.306, 7.981, -14.684], [3.823, 10.619, -14.703], [3.823, 5.29, -14.554], [2.538, 3.907, -13.265], [0.071, 6.667, -13.254], [2.539, 6.666, -13.253], [0.072, 3.906, -13.266], [0.045, 1.248, -13.297], [2.565, 1.248, -13.297], [0.046, 9.319, -13.287], [2.565, 9.318, -13.288], [3.823, 2.574, -12.024], [3.823, 7.999, -12.007], [1.306, 10.629, -12.0], [5.039, 6.624, -9.356], [2.519, 10.183, -9.354], [1.259, 8.473, -9.376], [2.517, 3.068, -9.356], [0.0, 3.06, -9.355], [2.521, 6.622, -9.357], [3.776, 1.35, -9.376], [3.772, 4.917, -9.377], [1.252, 1.348, -9.377], [-0.003, 10.187, -9.355], [1.257, 4.912, -9.375], [3.778, 8.472, -9.389], [1.257, 4.424, -8.126], [5.037, 7.144, -8.119], [1.26, 7.981, -8.124], [3.775, 4.424, -8.127], [2.518, 7.144, -8.121], [2.516, 3.588, -8.115], [5.034, 3.587, -8.116], [2.516, 0.026, -8.113], [-0.002, 0.026, -8.114], [3.775, 0.858, -8.119], [1.257, 0.86, -8.121], [3.778, 7.979, -8.124], [1.259, 5.352, -6.923], [5.036, 6.219, -6.919], [2.517, 9.778, -6.919], [3.775, 1.793, -6.923], [1.258, 8.913, -6.923], [2.517, 2.659, -6.919], [3.777, 5.354, -6.923], [2.517, 6.219, -6.92], [-0.001, 2.658, -6.919], [1.258, 1.794, -6.923], [-0.001, 9.778, -6.919], [3.776, 8.914, -6.925], [5.036, 7.122, -5.662], [2.517, -0.001, -5.662], [1.259, 8.011, -5.662], [3.776, 0.889, -5.663], [1.258, 4.449, -5.663], [3.775, 4.448, -5.663], [3.777, 8.011, -5.664], [2.518, 7.122, -5.662], [-0.001, -0.001, -5.662], [5.035, 3.561, -5.662], [2.517, 3.561, -5.662], [1.258, 0.888, -5.664], [3.777, 5.341, -4.406], [2.517, 2.67, -4.405], [5.036, 6.23, -4.405], [3.775, 1.781, -4.406], [0.0, 9.792, -4.405], [1.258, 1.781, -4.406], [1.259, 5.341, -4.406], [1.259, 8.902, -4.405], [-0.001, 2.67, -4.405], [2.518, 9.791, -4.405], [3.777, 8.902, -4.406], [2.518, 6.23, -4.405], [0.0, 7.121, -3.147], [3.777, 4.451, -3.147], [0.0, 0.0, -3.147], [3.777, 8.011, -3.147], [0.0, 3.561, -3.147], [3.777, 0.89, -3.147], [2.518, 7.121, -3.147], [1.259, 4.451, -3.147], [2.518, 0.0, -3.147], [1.259, 8.011, -3.147], [2.518, 3.561, -3.147], [1.259, 0.89, -3.147], [1.259, 8.902, -1.888], [0.0, 6.231, -1.888], [1.259, 1.78, -1.888], [0.0, 9.792, -1.888], [1.259, 5.341, -1.888], [0.0, 2.67, -1.888], [3.777, 8.902, -1.888], [2.518, 6.231, -1.888], [3.777, 1.78, -1.888], [2.518, 9.792, -1.888], [3.777, 5.341, -1.888], [2.518, 2.67, -1.888], [2.518, 0.0, -0.629], [1.259, 8.011, -0.629], [2.518, 3.561, -0.629], [1.259, 0.89, -0.629], [2.518, 7.121, -0.629], [1.259, 4.451, -0.629], [0.0, 0.0, -0.629], [3.777, 8.011, -0.629], [0.0, 3.561, -0.629], [3.777, 0.89, -0.629], [0.0, 7.121, -0.629], [3.777, 4.451, -0.629], [3.777, 1.78, 0.629], [2.518, 9.792, 0.629], [3.777, 5.341, 0.629], [2.518, 2.67, 0.629], [3.777, 8.902, 0.629], [2.518, 6.231, 0.629], [1.259, 1.78, 0.629], [0.0, 9.792, 0.629], [1.259, 5.341, 0.629], [0.0, 2.67, 0.629], [1.259, 8.902, 0.629], [0.0, 6.231, 0.629], [0.0, 3.561, 1.888], [3.777, 0.89, 1.888], [0.0, 7.121, 1.888], [3.777, 4.451, 1.888], [0.0, 0.0, 1.888], [3.777, 8.011, 1.888], [2.518, 3.561, 1.888], [1.259, 0.89, 1.888], [2.518, 7.121, 1.888], [1.259, 4.451, 1.888], [2.518, 0.0, 1.888], [1.259, 8.011, 1.888], [1.259, 5.341, 3.147], [0.0, 2.67, 3.147], [1.259, 8.902, 3.147], [0.0, 6.231, 3.147], [1.259, 1.78, 3.147], [0.0, 9.792, 3.147], [3.777, 5.341, 3.147], [2.518, 2.67, 3.147], [3.777, 8.902, 3.147], [2.518, 6.231, 3.147], [3.777, 1.78, 3.147], [2.518, 9.792, 3.147], [3.778, 0.889, 4.407], [1.259, 8.011, 4.407], [2.518, 7.121, 4.405], [5.036, 3.561, 4.403], [0.0, 10.681, 4.404], [3.777, 4.45, 4.405], [0.001, 7.122, 4.404], [3.777, 8.01, 4.407], [2.518, 3.561, 4.404], [1.259, 4.449, 4.406], [2.518, 10.683, 4.404], [1.258, 0.889, 4.404], [2.517, 6.219, 5.662], [3.777, 1.794, 5.669], [2.518, 2.659, 5.662], [1.259, 8.914, 5.67], [2.519, 9.78, 5.662], [5.036, 6.218, 5.662], [1.259, 5.354, 5.666], [3.778, 8.915, 5.667], [3.776, 5.354, 5.667], [5.036, 2.659, 5.661], [1.259, 1.793, 5.665], [0.0, 9.781, 5.662], [3.777, 0.86, 6.868], [1.258, 7.98, 6.868], [2.517, 7.145, 6.859], [0.001, 0.025, 6.858], [1.262, 4.421, 6.866], [1.259, 0.862, 6.866], [3.775, 7.98, 6.867], [-0.001, 7.146, 6.858], [2.518, 0.027, 6.857], [3.777, 4.42, 6.865], [2.519, 3.585, 6.857], [5.037, 3.588, 6.856], [1.254, 8.458, 8.14], [3.772, 1.344, 8.14], [5.037, 10.179, 8.095], [1.262, 1.348, 8.122], [3.778, 4.903, 8.126], [3.778, 8.464, 8.123], [-0.002, 6.618, 8.098], [2.516, 6.614, 8.097], [1.265, 4.909, 8.127], [2.516, 10.184, 8.094], [0.001, 3.059, 8.094], [2.52, 3.056, 8.095], [1.256, 3.596, 10.709], [3.773, 6.268, 10.723], [3.773, 0.929, 10.705], [1.255, 8.93, 10.711], [2.513, 4.928, 12.006], [-0.003, 4.928, 12.006], [2.513, 2.26, 12.0], [-0.003, 2.261, 12.0], [-0.004, 7.604, 12.012], [2.514, 7.604, 12.011], [2.513, 10.273, 12.0], [-0.003, 10.272, 12.001], [3.773, 3.591, 13.392], [1.255, 6.265, 13.395], [1.255, 0.926, 13.392], [3.773, 8.942, 13.392], [-0.005, 4.928, 14.774], [2.512, 2.262, 14.778], [-0.002, 10.272, 14.778], [2.515, 7.604, 14.774], [-0.005, 7.604, 14.774], [2.515, 4.928, 14.774], [-0.002, 2.262, 14.778], [2.512, 10.272, 14.778], [1.255, 8.931, 16.135], [3.773, 6.266, 16.13], [1.255, 3.602, 16.136], [3.773, 0.926, 16.137], [2.511, 4.941, 17.513], [-0.009, 2.272, 17.508], [2.518, 10.261, 17.506], [-0.001, 7.592, 17.512], [2.511, 7.592, 17.512], [-0.001, 4.941, 17.513], [2.518, 2.272, 17.508], [-0.009, 10.261, 17.506], [3.772, 8.913, 18.891], [1.255, 6.267, 18.914], [3.772, 3.62, 18.895], [1.255, 0.925, 18.86], [-0.012, 4.947, 20.284], [2.513, 2.253, 20.223], [-0.002, 10.276, 20.222], [2.519, 7.59, 20.284], [-0.01, 7.59, 20.284], [2.521, 4.947, 20.284], [-0.003, 2.254, 20.223], [2.512, 10.276, 20.222]]}}, {"contact_face": "(311)", "contact_strains_percent": [1.0, -5.3], "area_angstrom2": 44.8, "formula": "C150Co16F20Si28", "electron_barrier_eV": 0.48, "hole_barrier_eV": 4.81, "interface_energy_J_per_m2": -2.24, "k_mesh": [4, 4, 1], "largest_force_eV_per_angstrom": 0.184, "relaxation_settled": true, "thickest_mixed_layer_angstrom": 0.0, "contact_atoms": 44, "contact_atoms_over_3.6_angstrom_from_the_semiconductors": 44, "structure_from_the_learned_potential": {"lattice_angstrom": [[-5.035, 3.561, 0.0], [-2.518, -7.121, 0.0], [1.163, 0.551, 35.483]], "species": ["Co", "Co", "Si", "Si", "Si", "Si", "Co", "Co", "Si", "Si", "Si", "Si", "Co", "Co", "F", "F", "F", "F", "F", "F", "F", "F", "F", "F", "C", "C", "C", "C", "C", "C", "C", "C", "C", "C", "C", "C", "C", "C", "C", "C", "C", "C", "C", "C", "C", "C", "C", "C", "C", "C", "C", "C", "C", "C", "C", "C", "C", "C", "C", "C", "C", "C", "C", "C", "C", "C", "C", "C", "C", "C", "C", "C", "C", "C", "C", "C", "C", "C", "C", "C", "C", "C", "C", "C", "C", "C", "C", "C", "C", "C", "C", "C", "C", "C", "C", "C", "C", "C", "C", "C", "C", "C", "C", "C", "C", "C", "C", "C", "C", "C", "C", "C", "C", "C", "C", "C", "C", "C", "C", "C", "C", "C", "C", "C", "C", "C", "C", "C", "C", "C", "C", "C", "C", "C", "C", "C", "C", "C", "C", "C", "C", "C", "C", "C", "C", "C", "C", "C", "C", "C", "C", "C", "C", "C", "C", "C", "C", "C", "C", "C", "C", "C", "C", "C", "C", "C", "C", "C", "C", "C", "C", "C", "C", "C", "F", "F", "F", "F", "F", "F", "F", "F", "F", "F", "Co", "Co", "Si", "Si", "Si", "Si", "Co", "Co", "Si", "Si", "Si", "Si", "Co", "Co", "Si", "Si", "Si", "Si", "Co", "Co", "Si", "Si", "Si", "Si", "Co", "Co", "Si", "Si", "Si", "Si"], "cartesian_positions_angstrom": [[-6.076, -3.051, -15.99], [-4.813, 0.512, -15.981], [-3.129, -5.964, -15.425], [-1.87, -2.401, -15.426], [-5.965, -1.088, -14.782], [-4.701, 2.476, -14.765], [-3.034, -4.014, -14.206], [-1.773, -0.455, -14.205], [-5.181, -3.322, -13.882], [-3.917, 0.238, -13.879], [-3.052, -2.017, -13.233], [-4.289, -5.582, -13.222], [-5.127, -1.336, -12.755], [-3.843, 2.2, -12.738], [-5.028, 3.115, -10.669], [-5.039, -0.439, -10.667], [-2.522, -4.013, -10.663], [-5.038, -4.004, -10.652], [-2.516, -0.444, -10.661], [-6.282, -2.292, -10.627], [-3.778, 1.256, -10.617], [-1.268, -2.299, -10.607], [-3.775, -5.86, -10.593], [-3.774, -2.312, -10.584], [-2.522, -4.487, -9.382], [-2.521, -0.917, -9.377], [-5.044, -4.485, -9.37], [-5.04, 2.639, -9.374], [-6.297, -1.755, -9.37], [-5.042, -0.928, -9.374], [-3.782, 1.81, -9.358], [-3.785, -5.314, -9.354], [-1.264, -1.752, -9.362], [-3.779, -1.752, -9.347], [-5.043, 0.012, -8.178], [-2.525, -3.551, -8.177], [-5.037, -3.547, -8.171], [-2.517, -7.099, -8.177], [-6.294, -2.684, -8.172], [-1.265, -2.686, -8.172], [-3.784, 0.874, -8.175], [-2.518, 0.019, -8.172], [-1.259, 0.881, -8.165], [-3.779, -2.688, -8.162], [-5.039, -4.448, -6.914], [-5.039, -0.897, -6.915], [-6.297, -1.781, -6.913], [-5.039, 2.674, -6.919], [-2.518, -4.451, -6.916], [-3.781, -5.34, -6.907], [-2.523, -0.892, -6.915], [-1.262, -1.78, -6.92], [-3.78, 1.78, -6.914], [-3.781, -1.782, -6.914], [-2.52, -0.001, -5.664], [-5.04, -3.558, -5.663], [-6.295, -2.667, -5.657], [-5.037, -0.005, -5.66], [-3.78, 0.888, -5.663], [-1.263, 0.891, -5.655], [-3.778, -2.668, -5.66], [-2.519, -7.121, -5.662], [-2.52, -3.558, -5.664], [-1.259, -2.672, -5.664], [-5.038, 2.669, -4.404], [-2.519, -0.894, -4.413], [-3.777, 1.78, -4.408], [-5.039, -4.448, -4.41], [-3.781, -1.781, -4.405], [-6.292, -1.777, -4.405], [-3.776, -5.336, -4.402], [-5.034, -0.889, -4.402], [-2.518, -4.448, -4.407], [-1.258, -1.785, -4.408], [-2.518, 0.0, -3.147], [-3.777, -2.67, -3.147], [-5.036, -3.561, -3.147], [-3.777, 0.89, -3.147], [0.0, 0.0, -3.147], [-1.259, -2.67, -3.147], [-2.518, -3.561, -3.147], [-1.259, 0.89, -3.147], [-5.036, 0.0, -3.147], [-6.294, -2.67, -3.147], [-3.777, -5.341, -1.888], [-2.518, -0.89, -1.888], [-3.777, -1.78, -1.888], [-5.036, -4.451, -1.888], [-6.294, -1.78, -1.888], [-5.036, 2.67, -1.888], [-1.259, -1.78, -1.888], [-2.518, -4.451, -1.888], [-3.777, 1.78, -1.888], [-5.036, -0.89, -1.888], [-2.518, -3.561, -0.629], [-1.259, 0.89, -0.629], [-2.518, 0.0, -0.629], [-3.777, -2.67, -0.629], [-5.036, 0.0, -0.629], [-6.294, -2.67, -0.629], [0.0, 0.0, -0.629], [-1.259, -2.67, -0.629], [-5.036, -3.561, -0.629], [-3.777, 0.89, -0.629], [-1.259, -1.78, 0.629], [-2.518, -4.451, 0.629], [-3.777, -5.341, 0.629], [-2.518, -0.89, 0.629], [-3.777, 1.78, 0.629], [-5.036, -0.89, 0.629], [-6.294, -1.78, 0.629], [-5.036, 2.67, 0.629], [-3.777, -1.78, 0.629], [-5.036, -4.451, 0.629], [0.0, 0.0, 1.888], [-1.259, -2.67, 1.888], [-2.518, -3.561, 1.888], [-1.259, 0.89, 1.888], [-5.036, -3.561, 1.888], [-3.777, 0.89, 1.888], [-5.036, 0.0, 1.888], [-6.294, -2.67, 1.888], [-2.518, 0.0, 1.888], [-3.777, -2.67, 1.888], [-6.294, -1.78, 3.147], [-5.036, 2.67, 3.147], [-1.259, -1.78, 3.147], [-2.518, -4.451, 3.147], [-3.777, -1.78, 3.147], [-5.036, -4.451, 3.147], [-3.777, 1.78, 3.147], [-5.036, -0.89, 3.147], [-3.777, -5.341, 3.147], [-2.518, -0.89, 3.147], [-5.042, -3.555, 4.402], [-1.26, 0.887, 4.406], [-6.303, -2.675, 4.405], [-2.518, -3.556, 4.405], [-3.779, -2.672, 4.405], [-2.524, 0.0, 4.404], [-1.261, -2.671, 4.408], [-7.558, -3.566, 4.407], [-3.781, 0.887, 4.409], [-5.041, 0.002, 4.406], [-2.521, -4.446, 5.661], [-5.038, -4.451, 5.65], [-6.3, -1.777, 5.656], [-2.517, -0.886, 5.663], [-5.041, -0.891, 5.653], [-3.778, -5.342, 5.662], [-3.776, 1.779, 5.656], [-3.78, -1.772, 5.656], [-1.264, -1.778, 5.667], [-5.033, 2.663, 5.659], [-2.522, -3.538, 6.913], [-5.042, -3.542, 6.895], [-1.26, 0.874, 6.92], [-2.522, -7.113, 6.915], [-3.778, -2.682, 6.911], [-2.52, 0.013, 6.915], [-6.301, -2.68, 6.915], [-5.035, 0.006, 6.909], [-3.773, 0.883, 6.919], [-1.255, -2.689, 6.921], [-3.782, -5.304, 8.116], [-2.519, -4.474, 8.107], [-2.521, -0.918, 8.096], [-5.039, -4.468, 8.09], [-5.035, 2.647, 8.111], [-3.778, -1.752, 8.114], [-5.037, -0.92, 8.103], [-1.261, -1.747, 8.12], [-3.777, 1.813, 8.12], [-6.299, -1.75, 8.123], [-5.041, -3.923, 9.331], [-5.042, 3.189, 9.355], [-5.039, -0.354, 9.331], [-2.518, -3.948, 9.363], [-2.521, -0.364, 9.35], [-3.758, 1.346, 9.398], [-3.78, -5.786, 9.413], [-3.766, -2.227, 9.404], [-6.296, -2.217, 9.404], [-1.28, -2.225, 9.411], [-2.394, -1.324, 11.462], [-3.632, -4.908, 11.477], [-5.708, -4.225, 11.954], [-4.469, -0.661, 11.95], [-3.574, -2.923, 12.607], [-2.322, 0.638, 12.606], [-4.47, 1.335, 12.921], [-5.726, -2.23, 12.924], [-1.537, -1.594, 13.494], [-2.79, -5.151, 13.509], [-6.883, -3.84, 14.153], [-5.623, -0.278, 14.151], [-1.425, 0.368, 14.705], [-2.679, -3.19, 14.713], [-4.814, -2.55, 15.019], [-3.557, 1.012, 15.016], [-3.824, -4.793, 15.897], [-2.566, -1.23, 15.897], [-4.709, -0.59, 16.21], [-5.966, -4.154, 16.21], [-0.505, 0.073, 16.792], [-1.765, -3.486, 16.797], [-4.563, 1.358, 17.416], [-5.821, -2.204, 17.411], [-2.879, -5.1, 17.997], [-1.622, -1.536, 17.997], [-3.764, -0.896, 18.312], [-5.022, -4.459, 18.313], [-2.778, -3.139, 19.184], [-1.517, 0.421, 19.186]]}, "structure_relaxed_in_r2scan": {"lattice_angstrom": [[-5.035, 3.561, 0.0], [-2.518, -7.121, 0.0], [1.283, 0.496, 36.733]], "species": ["Co", "Co", "Si", "Si", "Si", "Si", "Co", "Co", "Si", "Si", "Si", "Si", "Co", "Co", "F", "F", "F", "F", "F", "F", "F", "F", "F", "F", "C", "C", "C", "C", "C", "C", "C", "C", "C", "C", "C", "C", "C", "C", "C", "C", "C", "C", "C", "C", "C", "C", "C", "C", "C", "C", "C", "C", "C", "C", "C", "C", "C", "C", "C", "C", "C", "C", "C", "C", "C", "C", "C", "C", "C", "C", "C", "C", "C", "C", "C", "C", "C", "C", "C", "C", "C", "C", "C", "C", "C", "C", "C", "C", "C", "C", "C", "C", "C", "C", "C", "C", "C", "C", "C", "C", "C", "C", "C", "C", "C", "C", "C", "C", "C", "C", "C", "C", "C", "C", "C", "C", "C", "C", "C", "C", "C", "C", "C", "C", "C", "C", "C", "C", "C", "C", "C", "C", "C", "C", "C", "C", "C", "C", "C", "C", "C", "C", "C", "C", "C", "C", "C", "C", "C", "C", "C", "C", "C", "C", "C", "C", "C", "C", "C", "C", "C", "C", "C", "C", "C", "C", "C", "C", "C", "C", "C", "C", "C", "C", "F", "F", "F", "F", "F", "F", "F", "F", "F", "F", "Co", "Co", "Si", "Si", "Si", "Si", "Co", "Co", "Si", "Si", "Si", "Si", "Co", "Co", "Si", "Si", "Si", "Si", "Co", "Co", "Si", "Si", "Si", "Si", "Co", "Co", "Si", "Si", "Si", "Si"], "cartesian_positions_angstrom": [[-6.108, -3.025, -16.688], [-4.849, 0.535, -16.688], [-3.168, -5.952, -16.081], [-1.909, -2.392, -16.081], [-5.973, -1.074, -15.485], [-4.715, 2.486, -15.486], [-3.008, -4.016, -14.851], [-1.749, -0.454, -14.852], [-5.183, -3.318, -14.546], [-3.924, 0.243, -14.546], [-3.051, -2.009, -13.867], [-4.31, -5.57, -13.866], [-5.132, -1.34, -13.48], [-3.875, 2.22, -13.481], [-5.037, 3.123, -10.641], [-5.041, -0.432, -10.643], [-2.517, -3.992, -10.636], [-5.031, -3.995, -10.636], [-2.516, -0.442, -10.636], [-6.296, -2.282, -10.612], [-3.775, 1.276, -10.613], [-1.262, -2.287, -10.608], [-3.774, -5.844, -10.602], [-3.774, -2.288, -10.601], [-2.517, -4.479, -9.384], [-2.518, -0.922, -9.382], [-5.033, -4.481, -9.381], [-5.034, 2.638, -9.384], [-6.294, -1.755, -9.376], [-5.036, -0.921, -9.384], [-3.774, 1.806, -9.376], [-3.775, -5.315, -9.371], [-1.258, -1.756, -9.377], [-3.778, -1.756, -9.371], [-5.036, 0.014, -8.185], [-2.518, -3.547, -8.182], [-5.035, -3.548, -8.181], [-2.516, -7.107, -8.184], [-6.293, -2.682, -8.178], [-1.26, -2.682, -8.178], [-3.776, 0.877, -8.18], [-2.517, 0.013, -8.182], [-1.258, 0.878, -8.175], [-3.777, -2.683, -8.175], [-5.035, -4.451, -6.922], [-5.035, -0.891, -6.925], [-6.294, -1.78, -6.92], [-5.034, 2.669, -6.925], [-2.518, -4.452, -6.923], [-3.777, -5.34, -6.92], [-2.518, -0.89, -6.922], [-1.259, -1.779, -6.921], [-3.775, 1.78, -6.923], [-3.776, -1.78, -6.921], [-2.517, 0.001, -5.664], [-5.035, -3.56, -5.663], [-6.295, -2.671, -5.663], [-5.036, -0.0, -5.665], [-3.777, 0.89, -5.665], [-1.258, 0.89, -5.663], [-3.776, -2.67, -5.663], [-2.517, -7.123, -5.665], [-2.518, -3.561, -5.664], [-1.259, -2.67, -5.663], [-5.036, 2.669, -4.405], [-2.518, -0.89, -4.406], [-3.777, 1.78, -4.406], [-5.036, -4.452, -4.405], [-3.776, -1.779, -4.405], [-6.293, -1.78, -4.405], [-3.776, -5.34, -4.405], [-5.036, -0.89, -4.406], [-2.517, -4.452, -4.405], [-1.259, -1.78, -4.405], [-2.518, 0.0, -3.147], [-3.777, -2.67, -3.147], [-5.036, -3.561, -3.147], [-3.777, 0.89, -3.147], [0.0, 0.0, -3.147], [-1.259, -2.67, -3.147], [-2.518, -3.561, -3.147], [-1.259, 0.89, -3.147], [-5.036, 0.0, -3.147], [-6.294, -2.67, -3.147], [-3.777, -5.341, -1.888], [-2.518, -0.89, -1.888], [-3.777, -1.78, -1.888], [-5.036, -4.451, -1.888], [-6.294, -1.78, -1.888], [-5.036, 2.67, -1.888], [-1.259, -1.78, -1.888], [-2.518, -4.451, -1.888], [-3.777, 1.78, -1.888], [-5.036, -0.89, -1.888], [-2.518, -3.561, -0.629], [-1.259, 0.89, -0.629], [-2.518, 0.0, -0.629], [-3.777, -2.67, -0.629], [-5.036, 0.0, -0.629], [-6.294, -2.67, -0.629], [0.0, 0.0, -0.629], [-1.259, -2.67, -0.629], [-5.036, -3.561, -0.629], [-3.777, 0.89, -0.629], [-1.259, -1.78, 0.629], [-2.518, -4.451, 0.629], [-3.777, -5.341, 0.629], [-2.518, -0.89, 0.629], [-3.777, 1.78, 0.629], [-5.036, -0.89, 0.629], [-6.294, -1.78, 0.629], [-5.036, 2.67, 0.629], [-3.777, -1.78, 0.629], [-5.036, -4.451, 0.629], [0.0, 0.0, 1.888], [-1.259, -2.67, 1.888], [-2.518, -3.561, 1.888], [-1.259, 0.89, 1.888], [-5.036, -3.561, 1.888], [-3.777, 0.89, 1.888], [-5.036, 0.0, 1.888], [-6.294, -2.67, 1.888], [-2.518, 0.0, 1.888], [-3.777, -2.67, 1.888], [-6.294, -1.78, 3.147], [-5.036, 2.67, 3.147], [-1.259, -1.78, 3.147], [-2.518, -4.451, 3.147], [-3.777, -1.78, 3.147], [-5.036, -4.451, 3.147], [-3.777, 1.78, 3.147], [-5.036, -0.89, 3.147], [-3.777, -5.341, 3.147], [-2.518, -0.89, 3.147], [-5.038, -3.559, 4.403], [-1.259, 0.89, 4.407], [-6.297, -2.669, 4.408], [-2.516, -3.56, 4.405], [-3.777, -2.672, 4.405], [-2.518, 0.0, 4.405], [-1.257, -2.672, 4.406], [-7.554, -3.561, 4.405], [-3.777, 0.89, 4.406], [-5.034, -0.002, 4.406], [-2.519, -4.45, 5.662], [-5.035, -4.449, 5.659], [-6.295, -1.777, 5.666], [-2.517, -0.891, 5.662], [-5.034, -0.892, 5.661], [-3.777, -5.339, 5.665], [-3.774, 1.781, 5.664], [-3.775, -1.78, 5.663], [-1.259, -1.781, 5.667], [-5.035, 2.667, 5.66], [-2.518, -3.547, 6.917], [-5.038, -3.548, 6.913], [-1.256, 0.876, 6.927], [-2.517, -7.112, 6.915], [-3.778, -2.686, 6.921], [-2.515, 0.013, 6.918], [-6.296, -2.683, 6.925], [-5.034, 0.011, 6.915], [-3.775, 0.876, 6.924], [-1.258, -2.685, 6.928], [-3.777, -5.306, 8.126], [-2.519, -4.473, 8.113], [-2.518, -0.915, 8.112], [-5.036, -4.473, 8.108], [-5.034, 2.645, 8.111], [-3.774, -1.752, 8.123], [-5.032, -0.916, 8.108], [-1.258, -1.748, 8.129], [-3.776, 1.811, 8.125], [-6.295, -1.747, 8.126], [-5.034, -3.931, 9.333], [-5.036, 3.182, 9.338], [-5.035, -0.371, 9.33], [-2.521, -3.929, 9.341], [-2.515, -0.375, 9.345], [-3.773, 1.338, 9.383], [-3.781, -5.776, 9.396], [-3.775, -2.231, 9.382], [-6.296, -2.22, 9.384], [-1.254, -2.22, 9.394], [-2.402, -1.329, 12.111], [-3.662, -4.895, 12.11], [-5.739, -4.225, 12.514], [-4.481, -0.664, 12.514], [-3.604, -2.918, 13.18], [-2.346, 0.644, 13.184], [-4.52, 1.341, 13.494], [-5.779, -2.22, 13.492], [-1.559, -1.6, 14.116], [-2.817, -5.161, 14.115], [-6.882, -3.842, 14.722], [-5.623, -0.282, 14.722], [-1.422, 0.351, 15.324], [-2.682, -3.21, 15.323], [-4.825, -2.564, 15.568], [-3.566, 0.996, 15.569], [-3.785, -4.812, 16.508], [-2.526, -1.251, 16.508], [-4.679, -0.621, 16.759], [-5.938, -4.181, 16.759], [-0.469, 0.053, 17.384], [-1.728, -3.508, 17.384], [-4.521, 1.329, 17.987], [-5.78, -2.231, 17.987], [-2.828, -5.118, 18.613], [-1.569, -1.558, 18.613], [-3.721, -0.928, 18.861], [-4.98, -4.488, 18.861], [-2.681, -3.174, 19.804], [-1.422, 0.386, 19.804]]}}], "notes_on_the_results": {"notes": ["the relaxation of cells 1 and 2 stopped before it had settled, so those values aren't a fully relaxed interface's", "at electron barriers under 0.36 eV the Fermi level is inside r²SCAN's own conduction band, whose electrons may hold the barrier up", "the search could add or remove atoms at the chemical potentials given, as if from a reservoir, and the interface energy includes what that gained; had the two crystals been their only source, with pure elements left over, the same cells would give −1.71 J/m², or less if those elements reacted in turn"]}, "run_times": ["structure search with the learned potential PET-MAD, 5 runs (170 to 255 atoms): 1,322 to 2,444 s each on 16 vCPUs (AMD EPYC).", "r²SCAN relaxation in our DFT code, 3 runs (214 to 243 atoms): 407 to 1,155 s each on 16 vCPUs (AMD EPYC).", "r²SCAN single point in our DFT code, 3 runs (214 to 243 atoms): 394 to 1,268 s each on 16 vCPUs (AMD EPYC)."]}